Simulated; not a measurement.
{"formula": "GeOF2", "space_group": "P2_1", "property": "relaxed structure and formation energy", "method": {"name": "r²SCAN+rVV10", "program": "dft", "known_error": "On crystals of molecules or chains in our tests, it missed measured formation enthalpies by 0.07 eV per atom and volumes by 3% on average; but in 131 F-rich crystals, r²SCAN+rVV10, mostly without a U, made every volume smaller than the measured one, by 6% on average. Its competing phases and elements may have used any of our builds. Put on one zero, their energies agreed within 0.13 meV per atom in nine of ten, but about one magnetic run in fifty ended in another state."}, "notes": ["The hull is built from a list of measured and predicted phases of these elements, in the same method. Most of those were relaxed by a learned potential and then loosely by DFT, which in a few left the potential's cell as it was.", "A label such as Ge1 counts that element's sites, in the structure's order.", "The formation energy is relative to diamond Ge, O₂ molecules and F₂ molecules.", "The gap of a halide in r²SCAN+rVV10 is typically 25 to 35% too narrow, by our tests."], "caution": "Some of these results are doubtful; see the notes after them.", "values": {"formation_energy_eV_per_atom": -2.268, "energy_above_hull_meV_per_atom": 57, "cohesive_energy_eV_per_atom": 4.44, "band_gap_eV": 4.93, "gap_is_direct": false, "least_direct_gap_eV": 5.1, "density_g_per_cm3": 3.93, "volume_Å3_per_atom": 13.38, "magnetic_order": "none", "dimensions_of_bonding": 1, "is_polar": true, "nearest_neighbours_Å": {"Ge–F": 1.7, "Ge–O": 1.73}, "neighbours": {"Ge1 and Ge2": "2 F at 1.70 to 1.71 Å and 2 O at 1.73 to 1.74 Å [GeF₂O₂ tetrahedron, angles 105 to 118°]", "O1 and O2": "2 Ge at 1.73 to 1.74 Å (130 to 132° apart)", "F1, F2, F3 and F4": "1 Ge at 1.70 to 1.71 Å"}, "shortest_distances_of_other_pairs_Å": {"Ge–Ge": 3.14}, "lowest_mixture_of_other_formulas": [{"formula": "GeF4", "space_group": "Cmce", "share_of_atoms": 0.625, "formation_energy_eV_per_atom": -2.577, "structure_is_from": "our own calculations"}, {"formula": "GeO2", "space_group": "P4_2/mnm", "share_of_atoms": 0.375, "formation_energy_eV_per_atom": -1.903, "structure_is_from": "the Materials Project"}], "energy_above_that_mixture_meV_per_atom": 57}, "structure": {"cell": {"a": 4.699, "b": 8.28, "c": 5.502, "beta": 90.13}, "sites": [["Ge", "2a", 0.0071, 0, 0.3338], ["Ge", "2a", 0.3201, 0.7418, 0.0145], ["O", "2a", 0.1832, 0.8198, 0.2812], ["O", "2a", 0.196, 0.5566, 0.917], ["F", "2a", 0.218, 0.4805, 0.4276], ["F", "2a", 0.2521, 0.1437, 0.4083], ["F", "2a", 0.3261, 0.215, 0.9276], ["F", "2a", 0.2848, 0.8818, 0.7886]], "relaxed_in": "r²SCAN+rVV10", "before_relaxation": {"source": "a calculated one from the Open Quantum Materials Database", "space_group": "P2_1", "cell": {"a": 4.673, "b": 7.83, "c": 5.355, "beta": 93.91}, "sites": [["Ge", "2a", 0.0024, 0, 0.3065], ["Ge", "2a", 0.3567, 0.7146, 0.0728], ["O", "2a", 0.2209, 0.8212, 0.3231], ["O", "2a", 0.2286, 0.5167, 0.964], ["F", "2a", 0.2158, 0.4964, 0.4489], ["F", "2a", 0.2323, 0.1723, 0.3249], ["F", "2a", 0.2889, 0.1829, 0.8268], ["F", "2a", 0.3047, 0.8479, 0.8169]]}}, "notes_on_the_results": {"notes": ["DFT reaches this structure both by itself and after a learned potential has taken the relaxation's first steps. No distortion of lower symmetry was looked for, except any that an order of spins or orbitals brings, so the crystal may be unstable against one.", "The crystal's relaxation moved far from the starting structure.", "Through its 2 O and 2 F, each Ge shares corners with 2 Ge (Ge–O–Ge 130 to 132°).", "The strongest bonds, judged by their lengths, form chains, and the shortest contact between those is F–F at 2.73 Å.", "Another structure of this formula, one from our own calculations in space group P2_1/c, whose strongest bonds, judged by their lengths, form layers, lies 47 meV per atom below the crystal. That structure has a formation energy of −2.315 eV per atom and 10.6 Å³ per atom, and is listed with 16 atoms in its primitive cell. On its own mesh of k-points, that structure's gap is 4.0 eV in r²SCAN+rVV10.", "The GeF₄ in the mixture lies 25 meV per atom below a measured form, which is in space group I-43m (COD 1530188).", "No moments survive from a start with parallel spins.", "The band gap is indirect, from the zone-boundary point k = (0.5, 0, −0.5) to Γ. The least direct gap lies at Γ. Here k is in the reciprocal axes of the conventional cell."]}, "run_times": {"relaxation_and_ground_state": ["The learned potential PET-MAD, first guess at the structure, which DFT may not use (16 atoms): 16 s on 4 vCPUs (AMD EPYC).", "r²SCAN+rVV10 single point, 2 runs (16 atoms, spin-polarised): 23 s (36 k-points) and 25 s (48 k-points) on 4 vCPUs (AMD EPYC).", "r²SCAN+rVV10 relaxation, 4 runs (16 atoms): from 10 s (36 k-points, 5 steps) to 19 s (36 k-points, 9 steps) on 16 vCPUs (AMD EPYC), summing to 54 s.", "r²SCAN+rVV10 single point with band energies, 2 runs (16 atoms, 40 k-points): 11 s (bands at 40 k-points) and 13 s (bands at 101 k-points) on 16 vCPUs (AMD EPYC).", "r²SCAN+rVV10 single point with band energies (16 atoms, 40 k-points, bands at 15 k-points): 14 s on 4 vCPUs (AMD EPYC).", "Together these used 26 vCPU-minutes."]}}